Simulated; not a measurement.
{"formula": "AuSnAsTe3", "space_group": "P2_1/m", "property": "electric field gradients and quadrupole couplings", "method": {"name": "r²SCAN+rVV10", "program": "dft", "known_error": "These runs use's own PAW data, which differ from the ground state's."}, "notes": ["The gradients are for atoms at rest. Vzz is the tensor's principal value of largest size. A coupling is the size of eQVzz/h, for the isotope's tabulated quadrupole moment Q (Stone, IAEA, INDC(NDS)-0833, 2021). A site's number counts its element's sites in the structure's order.", "Spin–orbit coupling is left out, which can move the gradients at and beside Au, Sn and Te. In our tests it moved some heavy elements' by next to nothing, and Bi's in Bi₂Se₃ by over half.", "The remaining notes are on the crystal's structure and ground state.", "Without spin–orbit coupling, a narrow gap in r²SCAN+rVV10 of a compound of Sb, Te, Hg or Tl can be too wide as well as too narrow."], "values": {"sites": {"Au": {"Vzz_1e21_V_per_m2": -12.6, "asymmetry": 0.52, "Vzz_axis": "towards a neighbouring Te", "isotope": "197Au", "quadrupole_coupling_size_MHz": 167, "highest_NQR_line_MHz": 86.9}, "Sn": {"Vzz_1e21_V_per_m2": 7.76, "asymmetry": 0.5}, "As": {"Vzz_1e21_V_per_m2": -3.49, "asymmetry": 0.35, "isotope": "75As", "quadrupole_coupling_size_MHz": 26.3, "highest_NQR_line_MHz": 13.4}, "Te1": {"Vzz_1e21_V_per_m2": -13.6, "asymmetry": 0.61}, "Te2": {"Vzz_1e21_V_per_m2": 27.5, "asymmetry": 0.02}, "Te3": {"Vzz_1e21_V_per_m2": 20.4, "asymmetry": 0.66}}}, "structure": {"cell": {"a": 8.298, "b": 4.202, "c": 9.796, "beta": 101.61}, "sites": [["Au", "2e", 0.0708, 0.25, 0.0912], ["Sn", "2e", 0.186, 0.25, 0.8017], ["As", "2e", 0.6679, 0.25, 0.6234], ["Te", "2e", 0.0972, 0.25, 0.3713], ["Te", "2e", 0.5768, 0.25, 0.3478], ["Te", "2e", 0.71, 0.25, 0.9663]], "relaxed_in": "r²SCAN+rVV10", "starting_structure": "a calculated one from the Alexandria database"}, "ground_state": {"method": "r²SCAN+rVV10", "program": "dft", "energy_above_hull_meV_per_atom": 97, "magnetic_order": "none"}, "notes_on_the_results": {"notes": ["By Löwdin's projections in the DFT code, Au's d orbitals hold 9.72 electrons, and dxy + dx²−y² − (dxz + dyz)/2 − dz² is +0.01, with z along the axis of Vzz. These counts move charge from anions to cations, so they compare only between sites with like neighbours, and to about 0.03 electron. A positive imbalance makes Vzz more positive, but uneven p orbitals, which aren't counted, often outweigh it.", "The gradient at Au is less sure than the known error says. Those of linear gold(I) were 11 to 38% too small, and those of square-planar gold(III) up to 1.9 mm/s off, most of all where the measured one is near zero."]}, "run_times": {"this_property": ["r²SCAN+rVV10 single point with electric field gradients (12 atoms, 120 k-points): 46 s on 4 vCPUs (Intel Xeon).", "r²SCAN+rVV10 single point (12 atoms, 120 k-points): 17 s on 16 vCPUs (AMD EPYC).", "Together these used 7.6 vCPU-minutes."]}}